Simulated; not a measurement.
{"material": "PdTe₂ on β-Ga₂O₃(100)", "family": "contacts to zinc oxide and gallium oxide", "design": {"semiconductor": "beta-Ga2O3", "face": "(100)", "contact": "PdTe2"}, "name": "PdTe₂ on β-Ga₂O₃(100)", "semiconductor": "beta-Ga2O3", "semiconductor_face": "(100)", "contact": "PdTe2", "contact_structure": "relaxed from COD 2004955", "contact_space_group": "P-3m1", "spin": "none, so any magnetic order is left out", "terminating_element": null, "segregated_element": null, "method": "Periodic cells of alternating semiconductor and contact, each with two interfaces and its own orientation of the contact, which takes the strain. The learned potential PET-MAD chose each cell's endings and arrangement. The DFT code then relaxed all but the semiconductor's middle in r²SCAN (PAW, 480 eV). A barrier joins r²SCAN's Fermi level to the bulk's HSE06 band edges through the electrostatic potential in that middle. It and the interface energy are means of the cell's two interfaces. The interface energy is against the bulk semiconductor and the strained contact, whose strain energy is the learned potential's, at the chemical potentials given, which are in the middle of any range that is left free, and against the pure element for any added atoms. That with no reservoir has each cell at the potentials that favour it least, of those that the two crystals allow. A relaxation has settled once its forces are under 0.12 eV/Å and the next step promises under 0.03 eV, or once they are under 0.35 eV/Å and two steps have gained under 0.03 eV.", "check_against_measurements": {"summary": "This method failed its comparison with measurements on such contacts. Against published electron barriers of 28 contacts on ZnO and β-Ga₂O₃, it was 0.57 eV off (root mean square), and 0.28 eV too low on average. The difference between two contacts was 0.75 eV off, which is worse than the 0.25 eV of predicting none, as it makes barriers vary with the metal far more than measured ones do. Compounds and interface energies are unchecked. That comparison came before the search was made to favour stoichiometric faces, and a rerun of most of its cases was still worse than predicting none. The calculated gaps of ZnO and β-Ga₂O₃ are only 2.50 and 4.19 eV, against a measured 3.35 (as quoted in Allen's thesis, University of Canterbury, 2008) and 4.88 (as quoted by Mock et al., Physical Review B 96, 245205, 2017), so hole barriers are probably too low. So these values are this method's, and aren't known to be a real contact's.", "properties": {}}, "notes": ["every interface is clean and at 0 K; the search lets the outer 3 to 4 Å of each crystal mix, which for a reactive metal can take up most or all of the contact, as that may be only 11 Å thick", "the search is short and can miss the lowest arrangement, and the barriers have no image lowering or band bending", "the k-mesh is shifted to leave out the zone's centre, so states at a band's very edge aren't sampled; a negative barrier means that the Fermi level lies in the band, and its size is rough", "in choosing the cells, any more or less O than a stoichiometric face has was priced at whichever end of the semiconductor's range of chemical potentials favours it least"], "caution": "Some of these results are doubtful; see the notes after them.", "electron_barrier_eV": 1.35, "hole_barrier_eV": 2.84, "hse06_band_gap_eV": 4.19, "interface_energy_J_per_m2": 0.99, "interface_energy_with_no_reservoir_J_per_m2": 1.05, "values_are": "means over the cells", "cells_without_a_result": 0, "barrier_standard_error_eV": 0.14, "barrier_standard_error_is": "from the 0.27 eV by which such a contact's cells usually scatter", "chemical_potentials_against_the_elements_eV": {"Ga": -2.61, "O": -1.74, "Pd": -0.51, "Te": -0.25}, "cells": [{"contact_face": "(10-11)", "contact_strains_percent": [4.4, -1.3], "area_angstrom2": 52.9, "formula": "Ga48O72Pd11Te20", "electron_barrier_eV": 1.34, "hole_barrier_eV": 2.85, "interface_energy_J_per_m2": 0.9, "k_mesh": [4, 4, 1], "largest_force_eV_per_angstrom": 0.084, "relaxation_settled": true, "thickest_mixed_layer_angstrom": 0.0, "contact_atoms": 31, "contact_atoms_over_3.6_angstrom_from_the_semiconductors": 26, "structure_from_the_learned_potential": {"lattice_angstrom": [[3.038, 5.808, 0.0], [-6.077, 5.808, 0.0], [2.603, -3.579, 40.296]], "species": ["Te", "Te", "Pd", "Pd", "Te", "Pd", "Te", "Te", "Te", "O", "O", "O", "O", "O", "O", "Ga", "Ga", "Ga", "Ga", "Ga", "Ga", "O", "O", "O", "O", "O", "O", "Ga", "Ga", "Ga", "Ga", "Ga", "Ga", "O", "O", "O", "O", "O", "O", "O", "O", "O", "O", "O", "O", "Ga", "Ga", "Ga", "Ga", "Ga", "Ga", "O", "O", "O", "O", "O", "O", "Ga", "Ga", "Ga", "Ga", "Ga", "Ga", "O", "O", "O", "O", "O", "O", "O", "O", "O", "O", "O", "O", "Ga", "Ga", "Ga", "Ga", "Ga", "Ga", "O", "O", "O", "O", "O", "O", "Ga", "Ga", "Ga", "Ga", "Ga", "Ga", "O", "O", "O", "O", "O", "O", "O", "O", "O", "O", "O", "O", "Ga", "Ga", "Ga", "Ga", "Ga", "Ga", "O", "O", "O", "O", "O", "O", "Ga", "Ga", "Ga", "Ga", "Ga", "Ga", "O", "O", "O", "O", "O", "O", "Te", "Te", "Te", "Te", "Pd", "Pd", "Pd", "Pd", "Te", "Te", "Te", "Te", "Pd", "Pd", "Te", "Te", "Te", "Te", "Pd", "Pd", "Te", "Te"], "cartesian_positions_angstrom": [[2.817, 5.943, -17.188], [-0.296, 8.983, -16.821], [1.118, 4.208, -15.896], [-1.931, 7.138, -15.739], [-3.455, 5.16, -14.652], [-6.068, 5.77, -14.525], [0.29, 6.111, -14.144], [-3.208, 8.909, -14.005], [0.077, 2.526, -14.004], [-1.511, 7.495, -11.006], [-1.53, 1.683, -10.996], [-4.551, 7.488, -10.975], [-1.529, 4.206, -10.974], [-1.514, 10.015, -10.965], [1.52, 4.21, -10.966], [-0.004, 2.945, -10.738], [-3.035, 8.751, -10.717], [-3.039, 2.949, -10.698], [-1.517, 5.856, -10.091], [1.517, 5.857, -10.077], [-4.554, 5.853, -10.068], [-0.002, 0.06, -9.026], [-0.004, 5.872, -9.03], [-3.029, 5.867, -9.027], [-0.004, 2.915, -8.836], [-3.033, 8.722, -8.824], [-3.039, 2.913, -8.814], [1.516, 2.947, -7.806], [-1.514, 2.949, -7.794], [-1.521, 8.756, -7.787], [0.0, 5.764, -7.062], [-3.04, 11.573, -7.061], [-3.037, 5.765, -7.061], [1.518, 4.564, -6.965], [-1.517, 4.565, -6.956], [-4.557, 4.568, -6.959], [-4.558, 7.156, -6.874], [1.521, 7.153, -6.872], [-1.519, 7.152, -6.868], [-3.039, 5.967, -5.049], [0.0, 0.159, -5.05], [0.002, 5.967, -5.05], [-3.038, 8.578, -4.931], [0.0, 2.77, -4.931], [0.0, 8.578, -4.931], [-1.519, 7.369, -4.864], [-4.557, 7.369, -4.864], [-1.519, 1.561, -4.864], [-3.038, 4.38, -4.054], [-3.038, 10.188, -4.054], [0.0, 4.38, -4.054], [-1.519, 4.423, -3.02], [-4.557, 4.423, -3.02], [1.519, 4.423, -3.02], [-1.519, 7.234, -2.931], [-4.557, 7.234, -2.931], [1.519, 7.234, -2.931], [0.0, 7.276, -1.897], [-3.038, 7.276, -1.897], [0.0, 1.469, -1.897], [-1.519, 4.288, -1.087], [-1.519, 10.096, -1.087], [1.519, 4.288, -1.087], [0.0, 3.079, -1.02], [-3.038, 3.079, -1.02], [-3.038, 8.886, -1.02], [0.0, 5.69, -0.913], [-3.038, 5.69, -0.913], [-3.038, 11.498, -0.913], [-1.519, 4.504, 0.913], [-4.557, 4.504, 0.913], [1.519, 4.504, 0.913], [-1.519, 7.116, 1.02], [-4.557, 7.116, 1.02], [1.519, 7.116, 1.02], [0.0, 5.907, 1.087], [-3.038, 5.907, 1.087], [0.0, 0.099, 1.087], [-1.519, 2.918, 1.897], [-1.519, 8.726, 1.897], [1.519, 2.918, 1.897], [0.0, 2.961, 2.931], [-3.038, 2.961, 2.931], [-3.038, 8.769, 2.931], [0.0, 5.772, 3.02], [-3.038, 5.772, 3.02], [-3.038, 11.58, 3.02], [1.519, 5.814, 4.054], [-1.519, 5.814, 4.054], [-4.557, 5.814, 4.054], [0.0, 2.826, 4.864], [0.0, 8.634, 4.864], [-3.038, 8.634, 4.864], [-4.557, 7.424, 4.931], [-1.519, 1.616, 4.931], [-1.519, 7.424, 4.931], [1.52, 4.228, 5.049], [-1.52, 4.228, 5.05], [-1.519, 10.036, 5.049], [0.001, 3.041, 6.868], [-3.04, 3.04, 6.872], [-3.036, 8.847, 6.873], [-3.039, 11.436, 6.958], [-0.003, 5.632, 6.96], [-3.038, 5.632, 6.964], [1.516, 4.432, 7.059], [-4.558, 4.431, 7.059], [-1.52, 4.432, 7.06], [0.005, 1.439, 7.792], [-0.006, 7.248, 7.803], [-3.032, 7.249, 7.806], [1.522, 7.28, 8.817], [-4.557, 7.279, 8.826], [-1.518, 7.279, 8.843], [1.514, 4.321, 9.023], [-1.516, 4.326, 9.024], [-1.52, 10.134, 9.024], [-3.036, 4.347, 10.071], [-3.041, 10.144, 10.072], [-0.0, 4.341, 10.084], [1.518, 7.251, 10.705], [-4.556, 7.253, 10.723], [-1.52, 7.254, 10.753], [-0.002, 0.18, 10.951], [0.009, 5.988, 10.964], [0.011, 8.518, 10.979], [-3.041, 5.981, 10.98], [-3.045, 8.511, 10.984], [-0.008, 2.705, 10.996], [-1.164, 7.504, 14.013], [-1.864, 4.094, 13.986], [1.876, 4.603, 13.993], [-4.907, 6.986, 14.005], [1.489, 7.211, 14.393], [-1.562, 10.113, 14.415], [-2.779, 6.099, 15.72], [0.273, 3.215, 15.721], [-1.408, 1.542, 17.077], [-4.463, 4.424, 17.092], [-0.889, 5.08, 17.376], [-3.902, 7.966, 17.36], [-5.598, 6.28, 18.695], [-2.554, 3.376, 18.712], [-1.234, 7.397, 19.821], [1.748, 4.549, 19.892], [-3.771, 5.171, 20.418], [-0.686, 2.26, 20.383], [0.57, 6.341, 21.574], [-2.51, 9.275, 21.538], [-4.188, 7.633, 22.824], [-1.184, 4.606, 22.777]]}, "structure_relaxed_in_r2scan": {"lattice_angstrom": [[3.038, 5.808, 0.0], [-6.077, 5.808, 0.0], [2.609, -3.591, 40.325]], "species": ["Te", "Te", "Pd", "Pd", "Te", "Pd", "Te", "Te", "Te", "O", "O", "O", "O", "O", "O", "Ga", "Ga", "Ga", "Ga", "Ga", "Ga", "O", "O", "O", "O", "O", "O", "Ga", "Ga", "Ga", "Ga", "Ga", "Ga", "O", "O", "O", "O", "O", "O", "O", "O", "O", "O", "O", "O", "Ga", "Ga", "Ga", "Ga", "Ga", "Ga", "O", "O", "O", "O", "O", "O", "Ga", "Ga", "Ga", "Ga", "Ga", "Ga", "O", "O", "O", "O", "O", "O", "O", "O", "O", "O", "O", "O", "Ga", "Ga", "Ga", "Ga", "Ga", "Ga", "O", "O", "O", "O", "O", "O", "Ga", "Ga", "Ga", "Ga", "Ga", "Ga", "O", "O", "O", "O", "O", "O", "O", "O", "O", "O", "O", "O", "Ga", "Ga", "Ga", "Ga", "Ga", "Ga", "O", "O", "O", "O", "O", "O", "Ga", "Ga", "Ga", "Ga", "Ga", "Ga", "O", "O", "O", "O", "O", "O", "Te", "Te", "Te", "Te", "Pd", "Pd", "Pd", "Pd", "Te", "Te", "Te", "Te", "Pd", "Pd", "Te", "Te", "Te", "Te", "Pd", "Pd", "Te", "Te"], "cartesian_positions_angstrom": [[2.857, 5.968, -17.22], [-0.391, 9.038, -16.79], [1.142, 4.22, -15.914], [-1.978, 7.161, -15.753], [-3.418, 5.161, -14.623], [-6.02, 5.782, -14.55], [0.313, 6.147, -14.22], [-3.191, 8.908, -13.998], [0.078, 2.519, -14.016], [-1.51, 7.489, -10.981], [-1.532, 1.678, -10.969], [-4.551, 7.482, -10.947], [-1.53, 4.2, -10.947], [-1.509, 10.011, -10.942], [1.519, 4.204, -10.942], [-0.002, 2.939, -10.736], [-3.035, 8.746, -10.719], [-3.038, 2.942, -10.69], [-1.518, 5.851, -10.08], [1.516, 5.85, -10.068], [-4.554, 5.848, -10.06], [-0.002, 0.055, -9.013], [-0.004, 5.868, -9.015], [-3.031, 5.863, -9.011], [-0.004, 2.914, -8.83], [-3.032, 8.723, -8.821], [-3.039, 2.913, -8.803], [1.517, 2.947, -7.811], [-1.513, 2.949, -7.795], [-1.522, 8.757, -7.788], [0.0, 5.763, -7.058], [-3.04, 11.572, -7.056], [-3.036, 5.764, -7.056], [1.518, 4.562, -6.96], [-1.517, 4.564, -6.948], [-4.558, 4.568, -6.951], [-4.558, 7.154, -6.869], [1.521, 7.151, -6.865], [-1.519, 7.151, -6.862], [-3.04, 5.971, -5.038], [-0.0, 0.162, -5.04], [0.002, 5.97, -5.039], [-3.038, 8.578, -4.931], [0.0, 2.77, -4.931], [0.0, 8.578, -4.931], [-1.519, 7.369, -4.864], [-4.557, 7.369, -4.864], [-1.519, 1.561, -4.864], [-3.038, 4.38, -4.054], [-3.038, 10.188, -4.054], [0.0, 4.38, -4.054], [-1.519, 4.423, -3.02], [-4.557, 4.423, -3.02], [1.519, 4.423, -3.02], [-1.519, 7.234, -2.931], [-4.557, 7.234, -2.931], [1.519, 7.234, -2.931], [0.0, 7.276, -1.897], [-3.038, 7.276, -1.897], [0.0, 1.469, -1.897], [-1.519, 4.288, -1.087], [-1.519, 10.096, -1.087], [1.519, 4.288, -1.087], [0.0, 3.079, -1.02], [-3.038, 3.079, -1.02], [-3.038, 8.886, -1.02], [0.0, 5.69, -0.913], [-3.038, 5.69, -0.913], [-3.038, 11.498, -0.913], [-1.519, 4.504, 0.913], [-4.557, 4.504, 0.913], [1.519, 4.504, 0.913], [-1.519, 7.116, 1.02], [-4.557, 7.116, 1.02], [1.519, 7.116, 1.02], [0.0, 5.907, 1.087], [-3.038, 5.907, 1.087], [0.0, 0.099, 1.087], [-1.519, 2.918, 1.897], [-1.519, 8.726, 1.897], [1.519, 2.918, 1.897], [0.0, 2.961, 2.931], [-3.038, 2.961, 2.931], [-3.038, 8.769, 2.931], [0.0, 5.772, 3.02], [-3.038, 5.772, 3.02], [-3.038, 11.58, 3.02], [1.519, 5.814, 4.054], [-1.519, 5.814, 4.054], [-4.557, 5.814, 4.054], [0.0, 2.826, 4.864], [0.0, 8.634, 4.864], [-3.038, 8.634, 4.864], [-4.557, 7.424, 4.931], [-1.519, 1.616, 4.931], [-1.519, 7.424, 4.931], [1.521, 4.224, 5.037], [-1.52, 4.224, 5.037], [-1.518, 10.032, 5.037], [0.002, 3.046, 6.86], [-3.04, 3.046, 6.862], [-3.036, 8.851, 6.865], [-3.036, 11.438, 6.946], [-0.0, 5.633, 6.947], [-3.036, 5.635, 6.954], [1.519, 4.433, 7.052], [-4.555, 4.433, 7.052], [-1.518, 4.434, 7.053], [0.008, 1.439, 7.786], [-0.007, 7.248, 7.794], [-3.034, 7.25, 7.804], [1.522, 7.283, 8.797], [-4.558, 7.282, 8.819], [-1.517, 7.28, 8.828], [1.517, 4.328, 9.006], [-1.514, 4.333, 9.006], [-1.516, 10.14, 9.007], [-3.034, 4.351, 10.059], [-3.038, 10.149, 10.057], [0.002, 4.345, 10.067], [1.52, 7.256, 10.683], [-4.555, 7.259, 10.718], [-1.515, 7.259, 10.736], [-0.005, 0.186, 10.921], [0.012, 5.996, 10.935], [0.016, 8.52, 10.949], [-3.038, 5.989, 10.952], [-3.039, 8.517, 10.955], [-0.008, 2.709, 10.97], [-1.16, 7.487, 14.051], [-1.92, 4.099, 14.048], [1.886, 4.583, 14.04], [-4.939, 6.951, 14.015], [1.468, 7.184, 14.446], [-1.579, 10.078, 14.495], [-2.825, 6.134, 15.772], [0.281, 3.222, 15.75], [-1.36, 1.565, 17.114], [-4.49, 4.402, 17.16], [-0.929, 5.156, 17.449], [-3.89, 8.04, 17.39], [-5.597, 6.265, 18.737], [-2.565, 3.358, 18.731], [-1.208, 7.322, 19.754], [1.779, 4.508, 19.992], [-3.748, 5.145, 20.481], [-0.653, 2.277, 20.381], [0.566, 6.352, 21.572], [-2.472, 9.262, 21.583], [-4.173, 7.634, 22.837], [-1.294, 4.573, 22.761]]}}, {"contact_face": "(10-11)", "contact_strains_percent": [4.4, -1.3], "area_angstrom2": 52.9, "formula": "Ga48O72Pd10Te20", "electron_barrier_eV": 1.21, "hole_barrier_eV": 2.97, "interface_energy_J_per_m2": 0.98, "rough_electron_barriers_at_the_semiconductors_upper_and_lower_faces_from_the_field_in_its_middle_eV": [1.14, 1.29], "k_mesh": [4, 4, 1], "largest_force_eV_per_angstrom": 0.1, "relaxation_settled": true, "thickest_mixed_layer_angstrom": 0.0, "contact_atoms": 30, "contact_atoms_over_3.6_angstrom_from_the_semiconductors": 26, "structure_from_the_learned_potential": {"lattice_angstrom": [[3.038, 5.808, 0.0], [-6.077, 5.808, 0.0], [0.542, -2.124, 40.199]], "species": ["Te", "Te", "Pd", "Pd", "Te", "Pd", "Te", "Te", "Te", "O", "O", "O", "O", "O", "O", "Ga", "Ga", "Ga", "Ga", "Ga", "Ga", "O", "O", "O", "O", "O", "O", "Ga", "Ga", "Ga", "Ga", "Ga", "Ga", "O", "O", "O", "O", "O", "O", "O", "O", "O", "O", "O", "O", "Ga", "Ga", "Ga", "Ga", "Ga", "Ga", "O", "O", "O", "O", "O", "O", "Ga", "Ga", "Ga", "Ga", "Ga", "Ga", "O", "O", "O", "O", "O", "O", "O", "O", "O", "O", "O", "O", "Ga", "Ga", "Ga", "Ga", "Ga", "Ga", "O", "O", "O", "O", "O", "O", "Ga", "Ga", "Ga", "Ga", "Ga", "Ga", "O", "O", "O", "O", "O", "O", "O", "O", "O", "O", "O", "O", "Ga", "Ga", "Ga", "Ga", "Ga", "Ga", "O", "O", "O", "O", "O", "O", "Ga", "Ga", "Ga", "Ga", "Ga", "Ga", "O", "O", "O", "O", "O", "O", "Te", "Te", "Te", "Te", "Pd", "Pd", "Pd", "Te", "Te", "Te", "Te", "Pd", "Pd", "Te", "Te", "Te", "Te", "Pd", "Pd", "Te", "Te"], "cartesian_positions_angstrom": [[-5.88, 5.8, -17.197], [-2.749, 2.764, -16.812], [-4.169, 7.547, -15.908], [-1.111, 4.62, -15.76], [0.413, 6.59, -14.663], [-0.01, 0.167, -14.534], [-3.327, 5.641, -14.161], [0.176, 2.839, -14.023], [-3.11, 9.219, -14.007], [-1.508, 7.493, -10.996], [-4.557, 7.489, -10.988], [-1.524, 1.684, -10.986], [-1.526, 4.206, -10.982], [-1.508, 10.018, -10.971], [1.512, 4.211, -10.949], [-3.034, 8.75, -10.737], [-0.004, 2.942, -10.716], [-3.038, 2.938, -10.698], [-1.519, 5.855, -10.089], [-4.553, 5.855, -10.076], [1.518, 5.859, -10.065], [0.005, 0.064, -9.025], [-3.032, 5.865, -9.029], [-0.007, 5.872, -9.026], [-3.034, 8.721, -8.835], [-0.005, 2.914, -8.823], [-3.036, 2.916, -8.814], [1.523, 2.948, -7.806], [-1.523, 8.756, -7.794], [-1.517, 2.95, -7.785], [-3.037, 11.573, -7.06], [-3.038, 5.766, -7.061], [-0.001, 5.764, -7.061], [1.521, 4.566, -6.967], [-4.557, 4.566, -6.96], [-1.519, 4.566, -6.951], [-4.556, 7.156, -6.874], [-1.52, 7.154, -6.87], [1.52, 7.151, -6.87], [-3.039, 5.967, -5.048], [0.001, 0.159, -5.049], [0.002, 5.967, -5.048], [-3.038, 8.578, -4.931], [0.0, 2.77, -4.931], [0.0, 8.578, -4.931], [-1.519, 7.369, -4.864], [-4.557, 7.369, -4.864], [-1.519, 1.561, -4.864], [-3.038, 4.38, -4.054], [-3.038, 10.188, -4.054], [0.0, 4.38, -4.054], [-1.519, 4.423, -3.02], [-4.557, 4.423, -3.02], [1.519, 4.423, -3.02], [-1.519, 7.234, -2.931], [-4.557, 7.234, -2.931], [1.519, 7.234, -2.931], [0.0, 7.276, -1.897], [-3.038, 7.276, -1.897], [0.0, 1.469, -1.897], [-1.519, 4.288, -1.087], [-1.519, 10.096, -1.087], [1.519, 4.288, -1.087], [0.0, 3.079, -1.02], [-3.038, 3.079, -1.02], [-3.038, 8.886, -1.02], [0.0, 5.69, -0.913], [-3.038, 5.69, -0.913], [-3.038, 11.498, -0.913], [-1.519, 4.504, 0.913], [-4.557, 4.504, 0.913], [1.519, 4.504, 0.913], [-1.519, 7.116, 1.02], [-4.557, 7.116, 1.02], [1.519, 7.116, 1.02], [0.0, 5.907, 1.087], [-3.038, 5.907, 1.087], [0.0, 0.099, 1.087], [-1.519, 2.918, 1.897], [-1.519, 8.726, 1.897], [1.519, 2.918, 1.897], [0.0, 2.961, 2.931], [-3.038, 2.961, 2.931], [-3.038, 8.769, 2.931], [0.0, 5.772, 3.02], [-3.038, 5.772, 3.02], [-3.038, 11.58, 3.02], [1.519, 5.814, 4.054], [-1.519, 5.814, 4.054], [-4.557, 5.814, 4.054], [0.0, 2.826, 4.864], [0.0, 8.634, 4.864], [-3.038, 8.634, 4.864], [-4.557, 7.424, 4.931], [-1.519, 1.616, 4.931], [-1.519, 7.424, 4.931], [1.52, 4.228, 5.053], [-1.519, 4.228, 5.053], [-1.52, 10.036, 5.053], [-3.037, 3.042, 6.872], [-3.039, 8.849, 6.876], [0.0, 3.039, 6.875], [-0.0, 5.625, 6.96], [-3.04, 5.629, 6.963], [-3.038, 11.434, 6.969], [-1.522, 4.43, 7.062], [1.518, 4.427, 7.062], [-4.558, 4.429, 7.063], [0.004, 7.245, 7.787], [-3.042, 7.247, 7.798], [0.005, 1.438, 7.8], [-1.515, 7.275, 8.814], [1.519, 7.279, 8.822], [-4.556, 7.276, 8.835], [-1.522, 4.324, 9.032], [1.517, 4.324, 9.032], [-1.515, 10.134, 9.034], [-0.002, 4.337, 10.081], [-3.038, 10.151, 10.078], [-3.036, 4.338, 10.09], [-1.516, 7.253, 10.698], [1.517, 7.248, 10.711], [-4.56, 7.25, 10.734], [-0.001, 5.986, 10.973], [-3.034, 8.507, 10.978], [-0.004, 0.18, 10.973], [-3.027, 5.986, 10.984], [-0.002, 8.503, 10.995], [-0.01, 2.704, 11.001], [-1.536, 4.538, 13.972], [-4.424, 7.5, 14.061], [-2.527, 9.656, 14.262], [1.087, 6.504, 14.45], [-0.253, 8.659, 15.128], [-0.342, 2.697, 15.638], [-3.322, 5.616, 15.694], [1.417, 4.542, 16.738], [-1.652, 7.312, 16.942], [-5.173, 6.713, 17.387], [-2.118, 3.854, 17.435], [-0.349, 5.6, 18.565], [-3.462, 8.481, 18.566], [-1.773, 10.242, 19.691], [1.386, 7.306, 19.805], [-2.185, 6.636, 20.378], [0.809, 3.805, 20.212], [2.556, 5.514, 21.474], [-0.448, 8.385, 21.431], [-1.815, 4.253, 22.686], [-4.784, 7.248, 22.664]]}, "structure_relaxed_in_r2scan": {"lattice_angstrom": [[3.038, 5.808, 0.0], [-6.077, 5.808, 0.0], [0.491, -2.138, 40.239]], "species": ["Te", "Te", "Pd", "Pd", "Te", "Pd", "Te", "Te", "Te", "O", "O", "O", "O", "O", "O", "Ga", "Ga", "Ga", "Ga", "Ga", "Ga", "O", "O", "O", "O", "O", "O", "Ga", "Ga", "Ga", "Ga", "Ga", "Ga", "O", "O", "O", "O", "O", "O", "O", "O", "O", "O", "O", "O", "Ga", "Ga", "Ga", "Ga", "Ga", "Ga", "O", "O", "O", "O", "O", "O", "Ga", "Ga", "Ga", "Ga", "Ga", "Ga", "O", "O", "O", "O", "O", "O", "O", "O", "O", "O", "O", "O", "Ga", "Ga", "Ga", "Ga", "Ga", "Ga", "O", "O", "O", "O", "O", "O", "Ga", "Ga", "Ga", "Ga", "Ga", "Ga", "O", "O", "O", "O", "O", "O", "O", "O", "O", "O", "O", "O", "Ga", "Ga", "Ga", "Ga", "Ga", "Ga", "O", "O", "O", "O", "O", "O", "Ga", "Ga", "Ga", "Ga", "Ga", "Ga", "O", "O", "O", "O", "O", "O", "Te", "Te", "Te", "Te", "Pd", "Pd", "Pd", "Te", "Te", "Te", "Te", "Pd", "Pd", "Te", "Te", "Te", "Te", "Pd", "Pd", "Te", "Te"], "cartesian_positions_angstrom": [[-5.912, 5.754, -17.23], [-2.665, 2.702, -16.811], [-4.204, 7.554, -15.902], [-1.079, 4.591, -15.768], [0.397, 6.571, -14.647], [-0.044, 0.134, -14.562], [-3.348, 5.623, -14.216], [0.146, 2.837, -14.008], [-3.109, 9.218, -14.001], [-1.508, 7.497, -10.968], [-4.559, 7.49, -10.963], [-1.528, 1.685, -10.962], [-1.527, 4.207, -10.96], [-1.506, 10.017, -10.949], [1.511, 4.213, -10.921], [-3.037, 8.751, -10.738], [-0.003, 2.944, -10.716], [-3.038, 2.941, -10.69], [-1.52, 5.856, -10.08], [-4.554, 5.855, -10.068], [1.516, 5.859, -10.058], [0.004, 0.064, -9.011], [-3.034, 5.865, -9.013], [-0.008, 5.871, -9.009], [-3.034, 8.725, -8.831], [-0.006, 2.918, -8.818], [-3.036, 2.922, -8.803], [1.522, 2.95, -7.811], [-1.526, 8.758, -7.795], [-1.516, 2.953, -7.785], [-3.038, 11.574, -7.056], [-3.038, 5.767, -7.057], [-0.001, 5.765, -7.056], [1.52, 4.565, -6.958], [-4.558, 4.568, -6.951], [-1.519, 4.568, -6.941], [-4.556, 7.157, -6.868], [-1.521, 7.154, -6.862], [1.52, 7.152, -6.862], [-3.04, 5.972, -5.038], [0.001, 0.163, -5.039], [0.001, 5.971, -5.038], [-3.038, 8.578, -4.931], [0.0, 2.77, -4.931], [0.0, 8.578, -4.931], [-1.519, 7.369, -4.864], [-4.557, 7.369, -4.864], [-1.519, 1.561, -4.864], [-3.038, 4.38, -4.054], [-3.038, 10.188, -4.054], [0.0, 4.38, -4.054], [-1.519, 4.423, -3.02], [-4.557, 4.423, -3.02], [1.519, 4.423, -3.02], [-1.519, 7.234, -2.931], [-4.557, 7.234, -2.931], [1.519, 7.234, -2.931], [0.0, 7.276, -1.897], [-3.038, 7.276, -1.897], [0.0, 1.469, -1.897], [-1.519, 4.288, -1.087], [-1.519, 10.096, -1.087], [1.519, 4.288, -1.087], [0.0, 3.079, -1.02], [-3.038, 3.079, -1.02], [-3.038, 8.886, -1.02], [0.0, 5.69, -0.913], [-3.038, 5.69, -0.913], [-3.038, 11.498, -0.913], [-1.519, 4.504, 0.913], [-4.557, 4.504, 0.913], [1.519, 4.504, 0.913], [-1.519, 7.116, 1.02], [-4.557, 7.116, 1.02], [1.519, 7.116, 1.02], [0.0, 5.907, 1.087], [-3.038, 5.907, 1.087], [0.0, 0.099, 1.087], [-1.519, 2.918, 1.897], [-1.519, 8.726, 1.897], [1.519, 2.918, 1.897], [0.0, 2.961, 2.931], [-3.038, 2.961, 2.931], [-3.038, 8.769, 2.931], [0.0, 5.772, 3.02], [-3.038, 5.772, 3.02], [-3.038, 11.58, 3.02], [1.519, 5.814, 4.054], [-1.519, 5.814, 4.054], [-4.557, 5.814, 4.054], [0.0, 2.826, 4.864], [0.0, 8.634, 4.864], [-3.038, 8.634, 4.864], [-4.557, 7.424, 4.931], [-1.519, 1.616, 4.931], [-1.519, 7.424, 4.931], [1.519, 4.223, 5.039], [-1.519, 4.223, 5.04], [-1.521, 10.031, 5.04], [-3.038, 3.043, 6.863], [-3.041, 8.849, 6.867], [-0.0, 3.039, 6.866], [0.0, 5.625, 6.946], [-3.041, 5.628, 6.95], [-3.039, 11.435, 6.956], [-1.521, 4.43, 7.055], [1.518, 4.427, 7.054], [-4.558, 4.429, 7.056], [0.002, 7.243, 7.784], [-3.047, 7.243, 7.796], [0.001, 1.436, 7.8], [-1.518, 7.273, 8.801], [1.516, 7.278, 8.814], [-4.56, 7.274, 8.827], [-1.523, 4.326, 9.013], [1.513, 4.326, 9.012], [-1.515, 10.137, 9.014], [-0.005, 4.338, 10.07], [-3.039, 10.152, 10.062], [-3.038, 4.338, 10.078], [-1.517, 7.253, 10.688], [1.515, 7.25, 10.708], [-4.562, 7.249, 10.73], [-0.005, 5.989, 10.944], [-3.033, 8.505, 10.939], [-0.008, 0.181, 10.943], [-3.03, 5.986, 10.956], [-0.004, 8.503, 10.967], [-0.01, 2.705, 10.976], [-1.457, 4.58, 14.016], [-4.372, 7.446, 14.06], [-2.566, 9.596, 14.209], [1.078, 6.55, 14.435], [-0.262, 8.722, 15.047], [-0.287, 2.673, 15.626], [-3.169, 5.661, 15.759], [1.384, 4.485, 16.779], [-1.536, 7.447, 17.024], [-5.092, 6.662, 17.383], [-2.094, 3.818, 17.41], [-0.353, 5.604, 18.593], [-3.465, 8.49, 18.595], [-1.823, 10.288, 19.688], [1.377, 7.346, 19.917], [-2.225, 6.653, 20.367], [0.748, 3.77, 20.193], [2.532, 5.477, 21.495], [-0.506, 8.393, 21.458], [-1.893, 4.223, 22.762], [-4.735, 7.265, 22.675]]}}, {"contact_face": "(10-11)", "contact_strains_percent": [-3.7, -4.9], "area_angstrom2": 70.6, "formula": "Ga64O96Pd12Te30", "electron_barrier_eV": 1.56, "hole_barrier_eV": 2.62, "interface_energy_J_per_m2": 1.01, "k_mesh": [4, 4, 1], "largest_force_eV_per_angstrom": 0.193, "relaxation_settled": true, "thickest_mixed_layer_angstrom": 0.0, "contact_atoms": 42, "contact_atoms_over_3.6_angstrom_from_the_semiconductors": 34, "structure_from_the_learned_potential": {"lattice_angstrom": [[6.077, 5.808, 0.0], [-6.077, 5.808, 0.0], [-0.366, 0.405, 41.131]], "species": ["Te", "Te", "Te", "Pd", "Pd", "Pd", "Te", "Te", "Te", "Te", "Te", "Te", "O", "O", "O", "O", "O", "O", "O", "O", "Ga", "Ga", "Ga", "Ga", "Ga", "Ga", "Ga", "Ga", "O", "O", "O", "O", "O", "O", "O", "O", "Ga", "Ga", "Ga", "Ga", "Ga", "Ga", "Ga", "Ga", "O", "O", "O", "O", "O", "O", "O", "O", "O", "O", "O", "O", "O", "O", "O", "O", "Ga", "Ga", "Ga", "Ga", "Ga", "Ga", "Ga", "Ga", "O", "O", "O", "O", "O", "O", "O", "O", "Ga", "Ga", "Ga", "Ga", "Ga", "Ga", "Ga", "Ga", "O", "O", "O", "O", "O", "O", "O", "O", "O", "O", "O", "O", "O", "O", "O", "O", "Ga", "Ga", "Ga", "Ga", "Ga", "Ga", "Ga", "Ga", "O", "O", "O", "O", "O", "O", "O", "O", "Ga", "Ga", "Ga", "Ga", "Ga", "Ga", "Ga", "Ga", "O", "O", "O", "O", "O", "O", "O", "O", "O", "O", "O", "O", "O", "O", "O", "O", "Ga", "Ga", "Ga", "Ga", "Ga", "Ga", "Ga", "Ga", "O", "O", "O", "O", "O", "O", "O", "O", "Ga", "Ga", "Ga", "Ga", "Ga", "Ga", "Ga", "Ga", "O", "O", "O", "O", "O", "O", "O", "O", "Te", "Te", "Te", "Te", "Te", "Te", "Pd", "Pd", "Pd", "Te", "Te", "Te", "Te", "Te", "Te", "Pd", "Pd", "Pd", "Te", "Te", "Te", "Te", "Te", "Te", "Pd", "Pd", "Pd", "Te", "Te", "Te"], "cartesian_positions_angstrom": [[-4.854, 5.848, -17.223], [1.33, 3.947, -17.237], [1.345, 7.776, -17.246], [3.751, 3.911, -15.773], [3.753, 7.802, -15.785], [-2.5, 5.855, -15.693], [0.168, 5.858, -14.288], [-3.176, 7.902, -14.035], [-3.171, 3.802, -14.031], [3.06, 5.862, -14.061], [0.038, 2.726, -14.146], [0.046, 8.966, -14.139], [1.528, 7.494, -11.005], [-1.519, 7.486, -10.975], [-1.528, 1.682, -10.981], [1.527, 4.203, -10.984], [-1.521, 4.21, -10.952], [1.525, 1.676, -10.972], [-1.528, 10.017, -10.963], [1.524, 10.023, -10.95], [-0.002, 8.756, -10.746], [-0.002, 2.938, -10.744], [3.042, 2.938, -10.704], [-3.036, 2.948, -10.704], [1.521, 5.854, -10.094], [-1.514, 5.854, -10.062], [4.553, 5.854, -10.073], [-4.558, 5.855, -10.055], [0.012, 5.868, -9.026], [-0.007, 0.062, -9.019], [3.031, 5.867, -9.027], [-3.034, 5.869, -9.014], [0.001, 8.721, -8.837], [0.002, 2.916, -8.836], [3.037, 2.916, -8.816], [-3.038, 2.912, -8.816], [1.514, 8.754, -7.799], [1.514, 2.948, -7.797], [-1.513, 8.755, -7.8], [-1.512, 2.946, -7.8], [0.003, 5.764, -7.061], [3.036, 5.763, -7.064], [-0.002, 11.571, -7.057], [-3.038, 5.762, -7.057], [-4.558, 4.564, -6.958], [-1.515, 4.564, -6.959], [1.52, 4.563, -6.952], [4.556, 4.564, -6.957], [1.517, 7.153, -6.868], [-1.515, 7.153, -6.87], [-4.56, 7.152, -6.869], [4.558, 7.152, -6.87], [-3.037, 5.966, -5.048], [0.0, 0.159, -5.045], [-0.0, 5.967, -5.045], [3.039, 5.966, -5.048], [-3.038, 8.578, -4.931], [0.0, 2.77, -4.931], [0.0, 8.578, -4.931], [3.038, 8.578, -4.931], [-1.519, 7.369, -4.864], [1.519, 1.561, -4.864], [1.519, 7.369, -4.864], [-1.519, 1.561, -4.864], [-3.038, 4.38, -4.054], [0.0, 10.188, -4.054], [0.0, 4.38, -4.054], [3.038, 4.38, -4.054], [-1.519, 4.423, -3.02], [-4.557, 4.423, -3.02], [1.519, 4.423, -3.02], [4.557, 4.423, -3.02], [-1.519, 7.234, -2.931], [-4.557, 7.234, -2.931], [1.519, 7.234, -2.931], [4.557, 7.234, -2.931], [0.0, 7.276, -1.897], [-3.038, 7.276, -1.897], [3.038, 7.276, -1.897], [0.0, 1.469, -1.897], [-1.519, 4.288, -1.087], [1.519, 10.096, -1.087], [1.519, 4.288, -1.087], [-1.519, 10.096, -1.087], [0.0, 3.079, -1.02], [-3.038, 3.079, -1.02], [3.038, 3.079, -1.02], [0.0, 8.886, -1.02], [0.0, 5.69, -0.913], [-3.038, 5.69, -0.913], [3.038, 5.69, -0.913], [0.0, 11.498, -0.913], [-1.519, 4.504, 0.913], [-4.557, 4.504, 0.913], [1.519, 4.504, 0.913], [4.557, 4.504, 0.913], [-1.519, 7.116, 1.02], [-4.557, 7.116, 1.02], [1.519, 7.116, 1.02], [4.557, 7.116, 1.02], [0.0, 5.907, 1.087], [-3.038, 5.907, 1.087], [3.038, 5.907, 1.087], [0.0, 0.099, 1.087], [-1.519, 2.918, 1.897], [1.519, 8.726, 1.897], [1.519, 2.918, 1.897], [-1.519, 8.726, 1.897], [0.0, 2.961, 2.931], [-3.038, 2.961, 2.931], [3.038, 2.961, 2.931], [0.0, 8.769, 2.931], [0.0, 5.772, 3.02], [-3.038, 5.772, 3.02], [3.038, 5.772, 3.02], [0.0, 11.58, 3.02], [1.519, 5.814, 4.054], [-1.519, 5.814, 4.054], [4.557, 5.814, 4.054], [-4.557, 5.814, 4.054], [0.0, 2.826, 4.864], [3.038, 8.634, 4.864], [-3.038, 8.634, 4.864], [0.0, 8.634, 4.864], [1.519, 1.616, 4.931], [-1.519, 1.616, 4.931], [-1.519, 7.424, 4.931], [1.519, 7.424, 4.931], [1.519, 4.227, 5.046], [-1.519, 4.228, 5.05], [-1.52, 10.036, 5.049], [1.519, 10.035, 5.046], [3.035, 3.042, 6.871], [-3.038, 3.041, 6.871], [0.003, 8.85, 6.87], [0.003, 3.042, 6.869], [-3.037, 5.63, 6.96], [3.034, 5.63, 6.962], [-0.0, 5.631, 6.955], [0.001, 11.438, 6.961], [4.555, 4.433, 7.057], [-4.556, 4.431, 7.057], [-1.518, 4.432, 7.064], [1.515, 4.43, 7.061], [-3.041, 7.248, 7.8], [3.034, 7.249, 7.801], [0.008, 7.247, 7.798], [0.008, 1.442, 7.799], [-1.516, 7.277, 8.816], [4.56, 7.28, 8.816], [-4.556, 7.281, 8.836], [1.519, 7.278, 8.836], [-1.523, 10.132, 9.015], [-1.512, 4.326, 9.028], [1.527, 10.132, 9.019], [1.508, 4.324, 9.028], [0.002, 10.148, 10.055], [-3.032, 4.341, 10.076], [3.034, 4.341, 10.065], [-0.001, 4.341, 10.096], [-1.522, 7.257, 10.704], [4.555, 7.247, 10.704], [-4.554, 7.246, 10.744], [1.522, 7.257, 10.745], [-0.002, 0.172, 10.948], [-0.005, 8.519, 10.972], [-3.027, 5.986, 10.965], [3.042, 5.983, 10.957], [-0.006, 5.992, 10.983], [3.047, 8.514, 10.985], [-3.037, 8.516, 10.978], [-0.008, 2.699, 11.004], [1.459, 7.441, 14.137], [-4.613, 7.006, 14.137], [-1.532, 4.322, 14.069], [-1.358, 8.092, 14.045], [4.713, 6.37, 14.047], [1.357, 4.321, 14.267], [4.016, 4.324, 15.707], [-2.232, 6.272, 15.776], [-2.232, 2.376, 15.783], [0.189, 6.24, 17.254], [0.182, 2.407, 17.258], [0.293, 10.143, 17.235], [-2.757, 8.25, 17.494], [-2.824, 4.33, 17.522], [3.313, 6.203, 17.501], [-0.393, 4.325, 19.023], [-0.371, 0.445, 18.994], [-0.36, 8.206, 18.979], [-3.992, 6.279, 20.36], [2.088, 8.214, 20.367], [2.082, 4.294, 20.377], [-0.93, 6.29, 20.763], [-0.936, 2.376, 20.773], [-0.935, 10.118, 20.78], [1.508, 2.38, 22.165], [-4.556, 4.336, 22.147], [1.544, 6.26, 22.114], [-2.166, 4.39, 23.636], [3.976, 6.256, 23.604], [-2.178, 8.142, 23.645]]}, "structure_relaxed_in_r2scan": {"lattice_angstrom": [[6.077, 5.808, 0.0], [-6.077, 5.808, 0.0], [-0.425, 0.379, 41.13]], "species": ["Te", "Te", "Te", "Pd", "Pd", "Pd", "Te", "Te", "Te", "Te", "Te", "Te", "O", "O", "O", "O", "O", "O", "O", "O", "Ga", "Ga", "Ga", "Ga", "Ga", "Ga", "Ga", "Ga", "O", "O", "O", "O", "O", "O", "O", "O", "Ga", "Ga", "Ga", "Ga", "Ga", "Ga", "Ga", "Ga", "O", "O", "O", "O", "O", "O", "O", "O", "O", "O", "O", "O", "O", "O", "O", "O", "Ga", "Ga", "Ga", "Ga", "Ga", "Ga", "Ga", "Ga", "O", "O", "O", "O", "O", "O", "O", "O", "Ga", "Ga", "Ga", "Ga", "Ga", "Ga", "Ga", "Ga", "O", "O", "O", "O", "O", "O", "O", "O", "O", "O", "O", "O", "O", "O", "O", "O", "Ga", "Ga", "Ga", "Ga", "Ga", "Ga", "Ga", "Ga", "O", "O", "O", "O", "O", "O", "O", "O", "Ga", "Ga", "Ga", "Ga", "Ga", "Ga", "Ga", "Ga", "O", "O", "O", "O", "O", "O", "O", "O", "O", "O", "O", "O", "O", "O", "O", "O", "Ga", "Ga", "Ga", "Ga", "Ga", "Ga", "Ga", "Ga", "O", "O", "O", "O", "O", "O", "O", "O", "Ga", "Ga", "Ga", "Ga", "Ga", "Ga", "Ga", "Ga", "O", "O", "O", "O", "O", "O", "O", "O", "Te", "Te", "Te", "Te", "Te", "Te", "Pd", "Pd", "Pd", "Te", "Te", "Te", "Te", "Te", "Te", "Pd", "Pd", "Pd", "Te", "Te", "Te", "Te", "Te", "Te", "Pd", "Pd", "Pd", "Te", "Te", "Te"], "cartesian_positions_angstrom": [[-4.849, 5.867, -17.216], [1.316, 3.956, -17.255], [1.333, 7.805, -17.248], [3.742, 3.907, -15.809], [3.75, 7.837, -15.802], [-2.446, 5.873, -15.765], [0.197, 5.879, -14.37], [-3.119, 7.858, -14.075], [-3.107, 3.888, -14.063], [3.108, 5.869, -14.102], [0.001, 2.706, -14.21], [0.012, 9.038, -14.233], [1.529, 7.498, -10.984], [-1.523, 7.498, -10.957], [-1.526, 1.67, -10.965], [1.516, 4.204, -10.964], [-1.518, 4.216, -10.935], [1.514, 1.671, -10.954], [-1.53, 10.0, -10.944], [1.526, 10.011, -10.931], [0.0, 8.751, -10.728], [-0.007, 2.935, -10.734], [3.029, 2.937, -10.703], [-3.029, 2.942, -10.703], [1.518, 5.855, -10.087], [-1.516, 5.86, -10.063], [4.551, 5.842, -10.072], [-4.559, 5.848, -10.054], [0.008, 5.87, -9.015], [-0.008, 0.052, -9.009], [3.03, 5.862, -9.017], [-3.036, 5.868, -9.005], [0.0, 8.724, -8.82], [0.001, 2.917, -8.825], [3.036, 2.918, -8.808], [-3.04, 2.913, -8.808], [1.515, 8.757, -7.796], [1.514, 2.95, -7.796], [-1.517, 8.757, -7.798], [-1.514, 2.949, -7.8], [0.002, 5.765, -7.06], [3.037, 5.763, -7.061], [-0.002, 11.572, -7.056], [-3.037, 5.762, -7.056], [-4.559, 4.565, -6.947], [-1.516, 4.564, -6.949], [1.518, 4.563, -6.943], [4.556, 4.564, -6.947], [1.518, 7.152, -6.861], [-1.517, 7.153, -6.862], [-4.558, 7.153, -6.862], [4.556, 7.153, -6.862], [-3.038, 5.97, -5.04], [0.0, 0.162, -5.038], [-0.0, 5.97, -5.039], [3.039, 5.97, -5.039], [-3.038, 8.578, -4.931], [0.0, 2.77, -4.931], [0.0, 8.578, -4.931], [3.038, 8.578, -4.931], [-1.519, 7.369, -4.864], [1.519, 1.561, -4.864], [1.519, 7.369, -4.864], [-1.519, 1.561, -4.864], [-3.038, 4.38, -4.054], [0.0, 10.188, -4.054], [0.0, 4.38, -4.054], [3.038, 4.38, -4.054], [-1.519, 4.423, -3.02], [-4.557, 4.423, -3.02], [1.519, 4.423, -3.02], [4.557, 4.423, -3.02], [-1.519, 7.234, -2.931], [-4.557, 7.234, -2.931], [1.519, 7.234, -2.931], [4.557, 7.234, -2.931], [0.0, 7.276, -1.897], [-3.038, 7.276, -1.897], [3.038, 7.276, -1.897], [0.0, 1.469, -1.897], [-1.519, 4.288, -1.087], [1.519, 10.096, -1.087], [1.519, 4.288, -1.087], [-1.519, 10.096, -1.087], [0.0, 3.079, -1.02], [-3.038, 3.079, -1.02], [3.038, 3.079, -1.02], [0.0, 8.886, -1.02], [0.0, 5.69, -0.913], [-3.038, 5.69, -0.913], [3.038, 5.69, -0.913], [0.0, 11.498, -0.913], [-1.519, 4.504, 0.913], [-4.557, 4.504, 0.913], [1.519, 4.504, 0.913], [4.557, 4.504, 0.913], [-1.519, 7.116, 1.02], [-4.557, 7.116, 1.02], [1.519, 7.116, 1.02], [4.557, 7.116, 1.02], [0.0, 5.907, 1.087], [-3.038, 5.907, 1.087], [3.038, 5.907, 1.087], [0.0, 0.099, 1.087], [-1.519, 2.918, 1.897], [1.519, 8.726, 1.897], [1.519, 2.918, 1.897], [-1.519, 8.726, 1.897], [0.0, 2.961, 2.931], [-3.038, 2.961, 2.931], [3.038, 2.961, 2.931], [0.0, 8.769, 2.931], [0.0, 5.772, 3.02], [-3.038, 5.772, 3.02], [3.038, 5.772, 3.02], [0.0, 11.58, 3.02], [1.519, 5.814, 4.054], [-1.519, 5.814, 4.054], [4.557, 5.814, 4.054], [-4.557, 5.814, 4.054], [0.0, 2.826, 4.864], [3.038, 8.634, 4.864], [-3.038, 8.634, 4.864], [0.0, 8.634, 4.864], [1.519, 1.616, 4.931], [-1.519, 1.616, 4.931], [-1.519, 7.424, 4.931], [1.519, 7.424, 4.931], [1.52, 4.224, 5.038], [-1.519, 4.224, 5.039], [-1.519, 10.032, 5.039], [1.519, 10.032, 5.038], [3.036, 3.042, 6.862], [-3.037, 3.043, 6.862], [0.001, 8.852, 6.862], [0.001, 3.043, 6.861], [-3.037, 5.632, 6.947], [3.035, 5.633, 6.949], [0.001, 5.632, 6.944], [0.002, 11.438, 6.948], [4.556, 4.433, 7.055], [-4.554, 4.431, 7.056], [-1.517, 4.432, 7.06], [1.517, 4.431, 7.059], [-3.041, 7.246, 7.798], [3.034, 7.247, 7.8], [0.004, 7.246, 7.796], [0.005, 1.438, 7.796], [-1.518, 7.278, 8.809], [4.56, 7.282, 8.808], [-4.557, 7.279, 8.822], [1.518, 7.279, 8.824], [-1.522, 10.137, 9.004], [-1.511, 4.33, 9.016], [1.527, 10.135, 9.008], [1.51, 4.332, 9.014], [0.001, 10.149, 10.053], [-3.033, 4.34, 10.07], [3.035, 4.348, 10.061], [0.0, 4.347, 10.086], [-1.526, 7.258, 10.704], [4.562, 7.253, 10.702], [-4.553, 7.252, 10.728], [1.521, 7.26, 10.733], [0.003, 0.176, 10.929], [-0.006, 8.516, 10.952], [-3.032, 5.986, 10.943], [3.041, 5.994, 10.933], [-0.008, 6.0, 10.962], [3.05, 8.51, 10.963], [-3.04, 8.522, 10.956], [-0.001, 2.705, 10.982], [1.52, 7.483, 14.206], [-4.569, 6.958, 14.237], [-1.589, 4.325, 14.098], [-1.44, 8.144, 14.069], [4.626, 6.301, 14.058], [1.319, 4.319, 14.365], [3.966, 4.319, 15.762], [-2.218, 6.286, 15.807], [-2.226, 2.355, 15.797], [0.208, 6.236, 17.253], [0.193, 2.389, 17.243], [0.294, 10.133, 17.212], [-2.754, 8.237, 17.531], [-2.815, 4.318, 17.504], [3.31, 6.21, 17.526], [-0.392, 4.315, 18.989], [-0.359, 0.431, 18.967], [-0.349, 8.204, 18.964], [-4.017, 6.264, 20.399], [2.042, 8.207, 20.412], [2.047, 4.297, 20.417], [-0.948, 6.275, 20.71], [-0.942, 2.366, 20.713], [-0.959, 10.116, 20.726], [1.449, 2.368, 22.163], [-4.617, 4.334, 22.158], [1.492, 6.258, 22.138], [-2.212, 4.363, 23.601], [3.915, 6.254, 23.622], [-2.224, 8.143, 23.598]]}}, {"contact_face": "(01-11)", "contact_strains_percent": [-3.7, -4.9], "area_angstrom2": 70.6, "formula": "Ga64O96Pd15Te30", "electron_barrier_eV": 1.28, "hole_barrier_eV": 2.91, "interface_energy_J_per_m2": 1.05, "rough_electron_barriers_at_the_semiconductors_upper_and_lower_faces_from_the_field_in_its_middle_eV": [1.19, 1.36], "k_mesh": [4, 4, 1], "largest_force_eV_per_angstrom": 0.087, "relaxation_settled": true, "thickest_mixed_layer_angstrom": 0.0, "contact_atoms": 45, "contact_atoms_over_3.6_angstrom_from_the_semiconductors": 35, "structure_from_the_learned_potential": {"lattice_angstrom": [[6.077, 5.808, 0.0], [-6.077, 5.808, 0.0], [-0.153, 1.337, 40.588]], "species": ["Te", "Te", "Te", "Pd", "Pd", "Pd", "Te", "Te", "Te", "Te", "Te", "Te", "O", "O", "O", "O", "O", "O", "O", "O", "Ga", "Ga", "Ga", "Ga", "Ga", "Ga", "Ga", "Ga", "O", "O", "O", "O", "O", "O", "O", "O", "Ga", "Ga", "Ga", "Ga", "Ga", "Ga", "Ga", "Ga", "O", "O", "O", "O", "O", "O", "O", "O", "O", "O", "O", "O", "O", "O", "O", "O", "Ga", "Ga", "Ga", "Ga", "Ga", "Ga", "Ga", "Ga", "O", "O", "O", "O", "O", "O", "O", "O", "Ga", "Ga", "Ga", "Ga", "Ga", "Ga", "Ga", "Ga", "O", "O", "O", "O", "O", "O", "O", "O", "O", "O", "O", "O", "O", "O", "O", "O", "Ga", "Ga", "Ga", "Ga", "Ga", "Ga", "Ga", "Ga", "O", "O", "O", "O", "O", "O", "O", "O", "Ga", "Ga", "Ga", "Ga", "Ga", "Ga", "Ga", "Ga", "O", "O", "O", "O", "O", "O", "O", "O", "O", "O", "O", "O", "O", "O", "O", "O", "Ga", "Ga", "Ga", "Ga", "Ga", "Ga", "Ga", "Ga", "O", "O", "O", "O", "O", "O", "O", "O", "Ga", "Ga", "Ga", "Ga", "Ga", "Ga", "Ga", "Ga", "O", "O", "O", "O", "O", "O", "O", "O", "Te", "Te", "Te", "Te", "Te", "Te", "Pd", "Pd", "Pd", "Pd", "Pd", "Pd", "Te", "Te", "Te", "Te", "Te", "Te", "Te", "Te", "Te", "Pd", "Pd", "Pd", "Te", "Te", "Te", "Te", "Te", "Te", "Pd", "Pd", "Pd"], "cartesian_positions_angstrom": [[-4.366, 5.872, -17.469], [1.846, 7.763, -17.468], [1.848, 3.98, -17.466], [-3.751, 7.79, -15.659], [-3.752, 3.941, -15.659], [2.513, 5.866, -15.613], [-0.239, 5.861, -14.578], [-0.202, 2.684, -14.514], [-0.205, 9.057, -14.514], [3.167, 7.893, -13.988], [-3.046, 5.864, -13.996], [3.164, 3.842, -13.987], [-1.518, 7.496, -11.014], [1.52, 1.686, -11.002], [-1.518, 4.203, -10.992], [1.518, 10.013, -10.982], [1.514, 7.489, -10.986], [-1.513, 1.68, -10.976], [1.512, 4.21, -10.962], [-1.514, 10.019, -10.954], [0.001, 8.754, -10.713], [3.035, 2.948, -10.717], [0.002, 2.939, -10.713], [-3.042, 2.939, -10.718], [-1.519, 5.855, -10.096], [-4.554, 5.855, -10.09], [1.515, 5.855, -10.068], [4.563, 5.855, -10.059], [-3.034, 5.868, -9.041], [-0.01, 5.868, -9.031], [0.012, 0.062, -9.025], [3.037, 5.871, -9.023], [0.001, 8.72, -8.823], [3.039, 2.909, -8.826], [-3.037, 2.918, -8.827], [-0.001, 2.916, -8.823], [-1.519, 8.755, -7.796], [1.521, 8.757, -7.795], [1.52, 2.947, -7.796], [-1.52, 2.949, -7.794], [-3.037, 5.766, -7.065], [-0.003, 5.765, -7.061], [0.003, 11.573, -7.059], [3.037, 5.765, -7.057], [4.558, 4.568, -6.966], [-4.554, 4.567, -6.961], [1.518, 4.566, -6.965], [-1.52, 4.566, -6.96], [-1.52, 7.153, -6.873], [1.518, 7.154, -6.874], [-4.556, 7.153, -6.873], [4.558, 7.153, -6.874], [-3.038, 5.967, -5.05], [0.0, 0.158, -5.052], [0.001, 5.966, -5.051], [3.039, 5.966, -5.05], [-3.038, 8.578, -4.931], [0.0, 2.77, -4.931], [0.0, 8.578, -4.931], [3.038, 8.578, -4.931], [-1.519, 7.369, -4.864], [1.519, 1.561, -4.864], [1.519, 7.369, -4.864], [-1.519, 1.561, -4.864], [-3.038, 4.38, -4.054], [0.0, 10.188, -4.054], [0.0, 4.38, -4.054], [3.038, 4.38, -4.054], [-1.519, 4.423, -3.02], [-4.557, 4.423, -3.02], [1.519, 4.423, -3.02], [4.557, 4.423, -3.02], [-1.519, 7.234, -2.931], [-4.557, 7.234, -2.931], [1.519, 7.234, -2.931], [4.557, 7.234, -2.931], [0.0, 7.276, -1.897], [-3.038, 7.276, -1.897], [3.038, 7.276, -1.897], [0.0, 1.469, -1.897], [-1.519, 4.288, -1.087], [1.519, 10.096, -1.087], [1.519, 4.288, -1.087], [-1.519, 10.096, -1.087], [0.0, 3.079, -1.02], [-3.038, 3.079, -1.02], [3.038, 3.079, -1.02], [0.0, 8.886, -1.02], [0.0, 5.69, -0.913], [-3.038, 5.69, -0.913], [3.038, 5.69, -0.913], [0.0, 11.498, -0.913], [-1.519, 4.504, 0.913], [-4.557, 4.504, 0.913], [1.519, 4.504, 0.913], [4.557, 4.504, 0.913], [-1.519, 7.116, 1.02], [-4.557, 7.116, 1.02], [1.519, 7.116, 1.02], [4.557, 7.116, 1.02], [0.0, 5.907, 1.087], [-3.038, 5.907, 1.087], [3.038, 5.907, 1.087], [0.0, 0.099, 1.087], [-1.519, 2.918, 1.897], [1.519, 8.726, 1.897], [1.519, 2.918, 1.897], [-1.519, 8.726, 1.897], [0.0, 2.961, 2.931], [-3.038, 2.961, 2.931], [3.038, 2.961, 2.931], [0.0, 8.769, 2.931], [0.0, 5.772, 3.02], [-3.038, 5.772, 3.02], [3.038, 5.772, 3.02], [0.0, 11.58, 3.02], [1.519, 5.814, 4.054], [-1.519, 5.814, 4.054], [4.557, 5.814, 4.054], [-4.557, 5.814, 4.054], [0.0, 2.826, 4.864], [3.038, 8.634, 4.864], [-3.038, 8.634, 4.864], [0.0, 8.634, 4.864], [1.519, 1.616, 4.931], [-1.519, 1.616, 4.931], [-1.519, 7.424, 4.931], [1.519, 7.424, 4.931], [1.519, 4.229, 5.054], [-1.52, 4.228, 5.051], [-1.52, 10.038, 5.052], [1.519, 10.038, 5.054], [-3.033, 3.039, 6.879], [-0.001, 8.854, 6.871], [3.037, 3.043, 6.873], [-0.004, 3.037, 6.877], [-0.001, 5.626, 6.959], [3.039, 5.633, 6.976], [-3.04, 5.626, 6.964], [-0.004, 11.442, 6.972], [-1.52, 4.426, 7.06], [4.555, 4.433, 7.06], [1.518, 4.431, 7.06], [-4.561, 4.432, 7.06], [0.002, 7.248, 7.783], [3.052, 7.25, 7.815], [-3.04, 7.247, 7.79], [-0.01, 1.441, 7.814], [-1.517, 7.279, 8.814], [1.516, 7.28, 8.818], [4.56, 7.281, 8.867], [-4.556, 7.279, 8.825], [-1.519, 10.131, 9.031], [-1.519, 4.324, 9.032], [1.513, 4.321, 9.026], [1.516, 10.135, 9.026], [-3.041, 4.341, 10.073], [3.035, 4.34, 10.072], [-0.0, 4.339, 10.082], [0.001, 10.151, 10.078], [-1.518, 7.253, 10.698], [4.551, 7.252, 10.785], [1.511, 7.253, 10.702], [-4.553, 7.253, 10.712], [3.014, 5.98, 10.966], [-0.002, 5.991, 10.971], [-3.031, 5.99, 10.964], [0.018, 0.172, 10.986], [3.012, 8.519, 10.992], [-0.006, 8.51, 10.992], [-3.033, 8.51, 10.989], [0.015, 2.713, 11.016], [-4.26, 7.203, 14.258], [1.871, 5.303, 14.358], [1.874, 9.111, 14.366], [-1.645, 1.396, 13.928], [-1.666, 5.272, 14.09], [-1.665, 9.144, 14.107], [0.083, 11.058, 14.27], [0.084, 3.353, 14.251], [0.072, 7.207, 14.325], [-4.014, 7.208, 16.966], [2.076, 5.282, 17.051], [2.076, 9.134, 17.056], [3.897, 3.336, 17.114], [3.921, 7.208, 17.331], [-2.179, 5.272, 17.116], [0.249, 3.34, 16.986], [0.25, 11.077, 17.007], [0.26, 7.208, 17.08], [-3.788, 7.211, 19.635], [2.283, 5.261, 19.729], [2.283, 9.155, 19.733], [-2.016, 9.139, 20.007], [4.071, 7.208, 20.093], [-2.017, 5.278, 20.002], [5.866, 5.248, 20.32], [-0.21, 3.362, 20.312], [-0.231, 7.209, 20.303], [-1.981, 9.108, 22.794], [4.243, 7.209, 22.891], [-1.981, 5.305, 22.789], [5.881, 5.169, 23.292], [-0.194, 3.439, 23.291], [-0.198, 7.206, 23.226]]}, "structure_relaxed_in_r2scan": {"lattice_angstrom": [[6.077, 5.808, 0.0], [-6.077, 5.808, 0.0], [-0.097, 1.339, 40.683]], "species": ["Te", "Te", "Te", "Pd", "Pd", "Pd", "Te", "Te", "Te", "Te", "Te", "Te", "O", "O", "O", "O", "O", "O", "O", "O", "Ga", "Ga", "Ga", "Ga", "Ga", "Ga", "Ga", "Ga", "O", "O", "O", "O", "O", "O", "O", "O", "Ga", "Ga", "Ga", "Ga", "Ga", "Ga", "Ga", "Ga", "O", "O", "O", "O", "O", "O", "O", "O", "O", "O", "O", "O", "O", "O", "O", "O", "Ga", "Ga", "Ga", "Ga", "Ga", "Ga", "Ga", "Ga", "O", "O", "O", "O", "O", "O", "O", "O", "Ga", "Ga", "Ga", "Ga", "Ga", "Ga", "Ga", "Ga", "O", "O", "O", "O", "O", "O", "O", "O", "O", "O", "O", "O", "O", "O", "O", "O", "Ga", "Ga", "Ga", "Ga", "Ga", "Ga", "Ga", "Ga", "O", "O", "O", "O", "O", "O", "O", "O", "Ga", "Ga", "Ga", "Ga", "Ga", "Ga", "Ga", "Ga", "O", "O", "O", "O", "O", "O", "O", "O", "O", "O", "O", "O", "O", "O", "O", "O", "Ga", "Ga", "Ga", "Ga", "Ga", "Ga", "Ga", "Ga", "O", "O", "O", "O", "O", "O", "O", "O", "Ga", "Ga", "Ga", "Ga", "Ga", "Ga", "Ga", "Ga", "O", "O", "O", "O", "O", "O", "O", "O", "Te", "Te", "Te", "Te", "Te", "Te", "Pd", "Pd", "Pd", "Pd", "Pd", "Pd", "Te", "Te", "Te", "Te", "Te", "Te", "Te", "Te", "Te", "Pd", "Pd", "Pd", "Te", "Te", "Te", "Te", "Te", "Te", "Pd", "Pd", "Pd"], "cartesian_positions_angstrom": [[-4.371, 5.87, -17.512], [1.816, 7.765, -17.521], [1.819, 3.973, -17.52], [-3.731, 7.818, -15.666], [-3.734, 3.919, -15.668], [2.565, 5.868, -15.65], [-0.145, 5.867, -14.473], [-0.07, 2.727, -14.3], [-0.07, 9.007, -14.291], [3.175, 7.87, -14.025], [-3.032, 5.867, -14.048], [3.177, 3.869, -14.022], [-1.524, 7.495, -10.982], [1.523, 1.678, -10.972], [-1.522, 4.201, -10.961], [1.528, 10.007, -10.949], [1.52, 7.486, -10.958], [-1.518, 1.669, -10.949], [1.514, 4.204, -10.934], [-1.52, 10.009, -10.923], [0.004, 8.749, -10.73], [3.032, 2.94, -10.704], [0.001, 2.933, -10.73], [-3.037, 2.934, -10.705], [-1.52, 5.852, -10.087], [-4.553, 5.848, -10.077], [1.514, 5.85, -10.064], [4.559, 5.846, -10.05], [-3.034, 5.861, -9.02], [-0.01, 5.862, -9.016], [0.01, 0.052, -9.01], [3.034, 5.862, -9.006], [-0.0, 8.722, -8.822], [3.039, 2.91, -8.809], [-3.037, 2.918, -8.81], [-0.001, 2.916, -8.822], [-1.515, 8.754, -7.797], [1.516, 8.755, -7.798], [1.515, 2.945, -7.798], [-1.516, 2.946, -7.796], [-3.037, 5.761, -7.062], [-0.002, 5.762, -7.06], [0.003, 11.569, -7.057], [3.036, 5.76, -7.056], [4.559, 4.562, -6.948], [-4.555, 4.562, -6.946], [1.515, 4.56, -6.947], [-1.519, 4.561, -6.944], [-1.518, 7.15, -6.86], [1.516, 7.151, -6.86], [-4.556, 7.149, -6.859], [4.558, 7.149, -6.859], [-3.039, 5.971, -5.04], [0.0, 0.162, -5.039], [0.0, 5.971, -5.039], [3.038, 5.97, -5.04], [-3.038, 8.578, -4.931], [0.0, 2.77, -4.931], [0.0, 8.578, -4.931], [3.038, 8.578, -4.931], [-1.519, 7.369, -4.864], [1.519, 1.561, -4.864], [1.519, 7.369, -4.864], [-1.519, 1.561, -4.864], [-3.038, 4.38, -4.054], [0.0, 10.188, -4.054], [0.0, 4.38, -4.054], [3.038, 4.38, -4.054], [-1.519, 4.423, -3.02], [-4.557, 4.423, -3.02], [1.519, 4.423, -3.02], [4.557, 4.423, -3.02], [-1.519, 7.234, -2.931], [-4.557, 7.234, -2.931], [1.519, 7.234, -2.931], [4.557, 7.234, -2.931], [0.0, 7.276, -1.897], [-3.038, 7.276, -1.897], [3.038, 7.276, -1.897], [0.0, 1.469, -1.897], [-1.519, 4.288, -1.087], [1.519, 10.096, -1.087], [1.519, 4.288, -1.087], [-1.519, 10.096, -1.087], [0.0, 3.079, -1.02], [-3.038, 3.079, -1.02], [3.038, 3.079, -1.02], [0.0, 8.886, -1.02], [0.0, 5.69, -0.913], [-3.038, 5.69, -0.913], [3.038, 5.69, -0.913], [0.0, 11.498, -0.913], [-1.519, 4.504, 0.913], [-4.557, 4.504, 0.913], [1.519, 4.504, 0.913], [4.557, 4.504, 0.913], [-1.519, 7.116, 1.02], [-4.557, 7.116, 1.02], [1.519, 7.116, 1.02], [4.557, 7.116, 1.02], [0.0, 5.907, 1.087], [-3.038, 5.907, 1.087], [3.038, 5.907, 1.087], [0.0, 0.099, 1.087], [-1.519, 2.918, 1.897], [1.519, 8.726, 1.897], [1.519, 2.918, 1.897], [-1.519, 8.726, 1.897], [0.0, 2.961, 2.931], [-3.038, 2.961, 2.931], [3.038, 2.961, 2.931], [0.0, 8.769, 2.931], [0.0, 5.772, 3.02], [-3.038, 5.772, 3.02], [3.038, 5.772, 3.02], [0.0, 11.58, 3.02], [1.519, 5.814, 4.054], [-1.519, 5.814, 4.054], [4.557, 5.814, 4.054], [-4.557, 5.814, 4.054], [0.0, 2.826, 4.864], [3.038, 8.634, 4.864], [-3.038, 8.634, 4.864], [0.0, 8.634, 4.864], [1.519, 1.616, 4.931], [-1.519, 1.616, 4.931], [-1.519, 7.424, 4.931], [1.519, 7.424, 4.931], [1.518, 4.224, 5.042], [-1.52, 4.223, 5.04], [-1.52, 10.033, 5.041], [1.519, 10.032, 5.042], [-3.034, 3.041, 6.866], [-0.001, 8.856, 6.858], [3.036, 3.045, 6.86], [-0.005, 3.039, 6.865], [-0.002, 5.629, 6.942], [3.04, 5.637, 6.958], [-3.038, 5.628, 6.945], [-0.006, 11.443, 6.956], [-1.519, 4.427, 7.059], [4.555, 4.434, 7.06], [1.519, 4.434, 7.058], [-4.56, 4.434, 7.058], [-0.0, 7.247, 7.781], [3.051, 7.25, 7.815], [-3.043, 7.245, 7.784], [-0.016, 1.44, 7.813], [-1.52, 7.278, 8.8], [1.514, 7.28, 8.804], [4.557, 7.278, 8.861], [-4.559, 7.279, 8.808], [-1.521, 10.142, 9.018], [-1.521, 4.332, 9.018], [1.514, 4.33, 9.011], [1.516, 10.141, 9.012], [-3.043, 4.342, 10.07], [3.033, 4.346, 10.068], [-0.001, 4.341, 10.073], [-0.0, 10.156, 10.072], [-1.523, 7.257, 10.693], [4.55, 7.256, 10.788], [1.51, 7.257, 10.695], [-4.554, 7.257, 10.699], [3.012, 5.988, 10.947], [-0.005, 5.997, 10.933], [-3.039, 5.995, 10.935], [0.018, 0.182, 10.954], [3.012, 8.52, 10.973], [-0.005, 8.511, 10.957], [-3.039, 8.514, 10.959], [0.018, 2.71, 10.981], [-4.09, 7.208, 14.354], [1.994, 5.28, 14.384], [1.994, 9.14, 14.387], [-1.572, 1.401, 13.974], [-1.58, 5.267, 14.09], [-1.579, 9.152, 14.096], [0.187, 11.077, 14.273], [0.187, 3.341, 14.269], [0.178, 7.209, 14.315], [-3.994, 7.209, 17.094], [2.092, 5.278, 17.113], [2.091, 9.14, 17.115], [3.929, 3.336, 17.256], [3.93, 7.209, 17.312], [-2.148, 5.274, 17.258], [0.256, 3.345, 17.035], [0.255, 11.073, 17.042], [0.257, 7.209, 17.081], [-3.814, 7.21, 19.793], [2.272, 5.272, 19.818], [2.272, 9.145, 19.82], [-2.024, 9.14, 20.088], [4.082, 7.209, 20.08], [-2.024, 5.278, 20.087], [5.874, 5.25, 20.234], [-0.203, 3.36, 20.234], [-0.228, 7.209, 20.316], [-1.92, 9.136, 22.928], [4.29, 7.209, 22.95], [-1.922, 5.282, 22.926], [5.948, 5.204, 23.283], [-0.129, 3.407, 23.287], [-0.151, 7.207, 23.315]]}}], "notes_on_the_results": {"notes": ["the search could add or remove atoms at the chemical potentials given, as if from a reservoir, and the interface energy includes what that gained; had the two crystals been their only source, with pure elements left over, the same cells would give 1.05 J/m², or less if those elements reacted in turn", "the valence edge is the highest level on the k-mesh, without spin–orbit coupling, so the gap and the hole barrier may be a little over this method's converged values"]}, "run_times": ["structure search with the learned potential PET-MAD, 6 runs (150 to 205 atoms): 816 to 978 s each on 16 vCPUs (AMD EPYC).", "r²SCAN relaxation, 4 runs (150 to 205 atoms): 182 to 1,204 s each on 16 vCPUs (Intel Xeon).", "r²SCAN single point (151 atoms): 922 s on 16 vCPUs (Intel Xeon).", "r²SCAN single point (150 atoms): 346 s on 16 vCPUs (Intel Xeon).", "r²SCAN single point, 2 runs (202 to 205 atoms): 206 s each on 60 vCPUs (Intel Xeon)."]}